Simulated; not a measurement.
{"formula": "Li2MgH4", "space_group": "Pbam", "property": "spin–orbit splittings at the band edges", "method": {"name": "r²SCAN with spin–orbit coupling", "program": "dft", "known_error": "In our tests on 11 semiconductors with no atom heavier than tellurium, r²SCAN's split-off energies were typically 5% under the measured ones (in Carrier and Wei, arXiv:cond-mat/0403409), while its gaps are usually too narrow, and its spin splittings have had only one test against measurement (Sakano et al., arXiv:1205.3005)."}, "notes": ["The bands, and so the gap, were made self-consistent with spin–orbit coupling, with no atom moved.", "The crystal has an inversion, which with time reversal keeps every level twofold, so no band's spins are split.", "Coordinates of k are in the reciprocal axes of the conventional cell.", "The remaining notes are on the crystal's structure and ground state.", "The gap in r²SCAN is typically 20 to 30% too narrow, by our tests."], "structure": {"cell": {"a": 4.874, "b": 9.254, "c": 2.913}, "sites": [["Li", "4g", 0.0152, 0.29, 0], ["Mg", "2b", 0, 0, 0.5], ["H", "4g", 0.2044, 0.0875, 0], ["H", "4h", 0.2224, 0.8244, 0.5]], "relaxed_in": "r²SCAN", "starting_structure": "a calculated one from the Materials Project"}, "values": {"r²SCAN_gap_without_the_coupling_eV": 4.15, "r²SCAN_gap_with_the_coupling_eV": 4.15, "valence_top_at": "zone-boundary point k = (0, 0, 0.5)", "conduction_bottom_at": "near k = (0.33, 0, 0.5)", "valence_spin_splitting_meV": 0, "valence_spin_splitting_coefficient_α_eV_Å": 0, "conduction_spin_splitting_meV": 0, "conduction_spin_splitting_coefficient_α_eV_Å": 0}, "ground_state": {"method": "r²SCAN", "program": "dft", "energy_above_hull_meV_per_atom": 20, "magnetic_order": "none"}, "notes_on_the_results": {"notes": ["Without the coupling, neither edge is a threefold level that lies clear of the other bands, so no split-off energy is given."]}, "run_times": {"this_property": ["r²SCAN+SOC single point with band energies (14 atoms, 72 k-points, with a search for the band edges over many further k-points): 7 s on 16 vCPUs (Intel Xeon)."]}}